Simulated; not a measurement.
{"formula": "C10H12I4N2Pb", "space_group": "P2_1/c", "property": "refractive index and optical absorption", "method": {"name": "r²SCAN+rVV10 by independent particles, moved to HSE06's gap, without excitons, local fields, phonons or spin–orbit coupling", "program": "dft", "known_error": "In our tests on 54 crystals with direct gaps over 1.2 eV, it missed the refractive index measured below the gap by 3% on average, while Abbe numbers were about a quarter too high, and absorption near the edge was often only half the measured."}, "notes": ["Local fields would lower the index and the absorption most for light polarised perpendicular to its layers. In our tests on four layered semiconductors, that index less the one within the layers was 0.2 to 0.6 too high, so a large birefringence may be half the real one, and a small one many times too small or of the wrong sign. If p, d or f levels of Pb and I form a band edge, spin–orbit coupling mixes them, which can shrink the spread between polarisations.", "The onsets share the error of HSE06's gap. In our tests on ten halides of Tl or Pb, HSE06 without spin–orbit coupling missed the measured gap by 0.3 eV on average, either way.", "If this is a halide perovskite, its gap with the coupling is far too narrow: in our tests by 0.5 eV with germanium, and in static cubic cells by 1.1 to 2.1 with tin and 1.5 with lead.", "Coordinates of k are in the reciprocal axes of the conventional cell.", "The remaining notes are on the crystal's structure and ground state.", "Without spin–orbit coupling, the gap in r²SCAN+rVV10 of a halide of Tl or Pb is typically about 10% too narrow.", "With spin–orbit coupling a gap in r²SCAN+rVV10 is usually too narrow, so it needn't be nearer the real one than the gap without."], "caution": "Some of these results are doubtful; see the notes after them.", "values": {"refractive_index_at_long_wavelengths": 2.13, "electronic_permittivity": 4.54, "refractive_index_at_589_nm": 2.3, "refractive_index_at_589_nm_by_polarisation": {"at 38° from c": 2.27, "along b": 2.3, "at 38° from a": 2.33}, "birefringence_at_long_wavelengths": 0.068, "birefringence_at_589_nm": 0.064, "abbe_number": null, "onset_of_direct_absorption_at_1_per_μm_eV": 2.69, "onset_above_band_gap_eV": 0.05, "onset_of_direct_absorption_at_10_per_μm_eV": 3.42, "direct_absorption_at_589_nm_per_μm": 0, "efficiency_of_an_ideal_solar_cell_0.5_μm_thick_by_direct_absorption_percent": 8.9}, "structure": {"cell": {"a": 10.997, "b": 8.97, "c": 8.735, "beta": 90.28}, "sites": [["N", "4e", 0.2404, 0.0985, 0.4063], ["H", "4e", 0.1546, 0.065, 0.4363], ["H", "4e", 0.1999, 0.6093, 0.1159], ["H", "4e", 0.2474, 0.2127, 0.4307], ["H", "4e", 0.2486, 0.0846, 0.2879], ["H", "4e", 0.3545, 0.754, 0.2591], ["H", "4e", 0.429, 0.2161, 0.2877], ["Pb", "2a", 0, 0, 0], ["C", "4e", 0.2958, 0.5905, 0.0947], ["C", "4e", 0.3322, 0.0133, 0.4898], ["C", "4e", 0.3838, 0.6729, 0.1754], ["C", "4e", 0.456, 0.0429, 0.4585], ["C", "4e", 0.4949, 0.1505, 0.351], ["I", "4e", 0.0084, 0.6857, 0.8167], ["I", "4e", 0.2884, 0.0332, 0.0145]], "relaxed_in": "r²SCAN+rVV10", "starting_structure": "a measured one from the Crystallography Open Database"}, "ground_state": {"method": "r²SCAN+rVV10", "program": "dft", "energy_above_hull_meV_per_atom": 130, "magnetic_order": "none"}, "notes_on_the_results": {"notes": ["Every transition is moved up by 0.31 eV, which makes the least direct gap 2.65 eV, as in HSE06. That is also its band gap.", "The transition across r²SCAN+rVV10's least direct gap, at the zone-boundary point k = (0.5, 0, 0), is allowed: its Kane energy 2|p|²/m is 1.78 eV, as a mean over polarisations. Another strong transition lies only 0.09 eV higher, and isn't counted.", "Some polarisation reaches 1 per μm at 2.65 eV, and at 3.19 eV all of them do, a spread of 0.54 eV. The first polarisation lies nearly perpendicular to the ab plane and the last along a, 83° apart.", "Up to 10 eV, the mean ε₂, smoothed by 0.1 eV, has peaks of 6.3 at 4.3 eV and 4.5 at 7.6 eV.", "The mean index rises by 0.1882 from 656 to 486 nm, for an Abbe number of 6.9, which doesn't count, since the crystal absorbs at or near those wavelengths.", "Sunlight (AM1.5G) offers 4.5 mA/cm² above the band gap of 2.65 eV, of which a film 500 nm thick on a mirror, with no reflection at its front, absorbs 4.1. With only the radiative loss of a perfect absorber with that gap, a film's efficiency would be 8.9%.", "Spin–orbit coupling, which is left out, narrows the least direct gap by 0.87 eV, and may move the onsets by as much. The absorption at 589 nm could then be much stronger. A solar cell's efficiency could be far from this one.", "The remaining notes are on the crystal's structure and ground state.", "The ground state's band edges weren't searched for again with spin–orbit coupling, so its gap with that may be too wide."]}, "run_times": {"this_property": ["HSE06 single point with band energies (58 atoms, 12 k-points, bands at 6 k-points): 44 s on 32 vCPUs (AMD EPYC).", "r²SCAN+rVV10 single point with independent-particle optics (58 atoms, 24 k-points, 12-point k-mesh for the optics, 324 bands, k·p interpolation between the k-points): 44 s on 16 vCPUs (AMD EPYC).", "r²SCAN+rVV10 single point with independent-particle optics (58 atoms, 24 k-points, 1 k-point for the optics, 83 empty bands): 37 s on 16 vCPUs (AMD EPYC).", "Together these used 45 vCPU-minutes."]}}